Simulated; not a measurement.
{"formula": "GaAl(BO3)2", "space_group": "R-3", "property": "lattice thermal conductivity", "of": {"temperature_K": 300}, "method": {"name": "the phonons' Boltzmann equation with three-phonon, four-phonon and isotope scattering, and wave-like tunnelling between branches, on forces from r²SCAN", "program": "The DFT code, phono3py 4.13 and FourPhonon 1.3, with our own scripts for the force constants", "known_error": "In our test of r²SCAN near 300 K on 44 crystals that are bonded in three dimensions, it lay typically 13% above single crystals' measured values and 50% above polycrystals', and one in ten was off by a factor of 2."}, "notes": ["Ga and Al are ordered here on sites with like surroundings, over which a real sample may mix them at random. The conductivity is the ordered model's. Scattering by disorder is left out, so the disordered alloy's may be several times lower, above all where it mixes unlike masses.", "The conductivity is a mean over directions, for the perfect lattice as it is at 0 K, whether or not that survives to this temperature.", "The force constants were fitted to the forces in 142 randomly displaced supercells, with Born charges found by perturbation theory with r²SCAN.", "The strongest bonds set the cubic forces' share, which says little of a loosely held atom.", "The carriers' medians are weighted by the heat that each mode carries, and that of the free path needn't be the product of the other two. These medians follow whichever modes still carry the heat, so more scattering can raise them.", "Branches are counted from the lowest at each wavevector.", "The phonons' mesh has 1,089 wavevectors, and a listed mode's share of the heat is that of all its equivalent wavevectors together. The modes nearest Γ also stand for the longer waves that the mesh misses, so their shares, and those of the lowest frequencies, depend on the mesh.", "Tunnelling between branches is in the conductivity, and is left out of the shares of the heat and of the medians.", "The grains' walls are taken to scatter every phonon. The values by axis within one grain include tunnelling.", "Wavevectors q are in the reciprocal axes of the conventional cell.", "The remaining notes are on the crystal's structure and ground state.", "The gap in r²SCAN is typically 20 to 30% too narrow, by our tests."], "values": {"conductivity_W_per_m_K": 21, "conductivity_by_axis_W_per_m_K": {"a": 22, "b": 22, "c": 20}, "isotopically_pure_conductivity_W_per_m_K": 21, "conductivity_in_100_nm_grains_W_per_m_K": 13, "conductivity_by_axis_within_one_100_nm_grain_W_per_m_K": {"a": 14, "b": 14, "c": 11}, "frequency_below_which_heat_is_carried_in_100_nm_grains_cm-1": {"50%": 160, "90%": 387}, "percent_of_heat_by_the_lowest_three_branches_in_100_nm_grains": 63, "lattice_thermal_diffusivity_mm2_per_s": 7.2, "isochoric_heat_capacity_MJ_per_m3_K": 2.92, "heat_carriers": {"median_free_path_nm": 55, "median_speed_km_per_s": 5.0, "median_lifetime_ps": 9.7, "percent_of_heat_capacity_that_carries_half_the_heat": 1.2}, "frequency_below_which_heat_is_carried_cm-1": {"50%": 131, "90%": 351}, "percent_of_heat_by_frequency_cm-1": {"0 to 50": 7, "50 to 100": 33, "100 to 150": 23, "150 to 200": 13, "200 to 250": 3, "250 to 300": 6, "300 to 350": 5, "350 to 400": 5, "400 to 450": 3, "over 450": 2}, "percent_of_heat_by_branch": {"1": 26, "2": 24, "3": 26, "4": 3, "5": 3, "6": 3, "7 to 30": 15}, "modes_that_carry_the_most_heat": [{"branch": 3, "at": "q = (1/11, 0, 0)", "equivalent_wavevectors": 6, "frequency_cm-1": 82, "speed_km_per_s": 10, "lifetime_ps": 23, "percent_of_heat": 5.5}, {"branch": 3, "at": "q = (0, 0, 1/3)", "equivalent_wavevectors": 2, "frequency_cm-1": 68, "speed_km_per_s": 8.4, "lifetime_ps": 77, "percent_of_heat": 4.8}, {"branch": 2, "at": "q = (1/11, 0, 0)", "equivalent_wavevectors": 6, "frequency_cm-1": 48, "speed_km_per_s": 6.2, "lifetime_ps": 42, "percent_of_heat": 3.6}, {"branch": 2, "at": "q = (1/11, 0, 1/3)", "equivalent_wavevectors": 6, "frequency_cm-1": 62, "speed_km_per_s": 5.5, "lifetime_ps": 53, "percent_of_heat": 3.4}, {"branch": 3, "at": "q = (0, 1/11, 1/3)", "equivalent_wavevectors": 6, "frequency_cm-1": 98, "speed_km_per_s": 8.7, "lifetime_ps": 17, "percent_of_heat": 2.6}, {"branch": 1, "at": "q = (0, 1/11, 1/3)", "equivalent_wavevectors": 6, "frequency_cm-1": 63, "speed_km_per_s": 5.5, "lifetime_ps": 40, "percent_of_heat": 2.5}, {"branch": 1, "at": "q = (1/11, 0, 1/3)", "equivalent_wavevectors": 6, "frequency_cm-1": 57, "speed_km_per_s": 5.2, "lifetime_ps": 34, "percent_of_heat": 1.9}, {"branch": 1, "at": "q = (1/11, 0, 0)", "equivalent_wavevectors": 6, "frequency_cm-1": 38, "speed_km_per_s": 4.9, "lifetime_ps": 34, "percent_of_heat": 1.9}], "heat_capacity_weighted_anharmonic_linewidth_percent_of_frequency": 0.81, "cubic_forces_at_classical_thermal_displacements_percent_of_harmonic": 11, "four_phonon_percent_of_heat_carrying_phonons_scattering": 3, "tunnelling_percent_of_conductivity": 2}, "structure": {"cell": {"a": 4.519, "c": 13.97}, "sites": [["Ga", "3a", 0, 0, 0], ["Al", "3b", 0, 0, 0.5], ["B", "6c", 0, 0, 0.2482], ["O", "18f", 0.0094, 0.3092, 0.2482]], "relaxed_in": "r²SCAN", "starting_structure": "a calculated one from the Alexandria database"}, "ground_state": {"method": "r²SCAN", "program": "dft", "energy_above_hull_meV_per_atom": 0, "magnetic_order": "none"}, "notes_on_the_results": {"notes": ["The conductivity would be 3% higher without four-phonon scattering, and 1% higher in the relaxation-time approximation.", "Our own correction for the longest sound waves, which phono3py's mesh samples poorly, gives 13% of the conductivity.", "By the fitted force constants, the lowest optical mode at Γ is 258 cm⁻¹, moving the atoms mostly perpendicular to c, with 58% of its kinetic energy on Ga and 31% on O; and the lowest mode of the waves that double the cell, at q = (0, 0, 3/2), is 157 cm⁻¹, moving the atoms mostly perpendicular to c, with 69% of its kinetic energy on Ga and 25% on O. A mode can be low because its atoms are heavy, so these shares needn't show which atom is held most loosely.", "A separate calculation of its harmonic spectrum, by frozen waves, found no imaginary mode at its own wavevectors."]}, "run_times": {"this_property": ["Drawing of randomly displaced supercells: 2 s on 4 vCPUs (AMD EPYC).", "r²SCAN single point, 144 runs: from 8 s (30 atoms, 12 k-points) to 21 s (50 atoms, 12 k-points) on 4 vCPUs (AMD EPYC), summing to 32 min.", "r²SCAN single point, 2 runs (50 atoms, 16 k-points): 8 to 9 s each on 16 vCPUs (AMD EPYC).", "r²SCAN DFPT permittivity and Born charges with their ground state (10 atoms, 100 k-points, further k-points of its own for the field's response): 7 s on 16 vCPUs (AMD EPYC).", "phono3py and FourPhonon, phonon Boltzmann transport with three-phonon scattering and randomly sampled four-phonon processes, after a fit of force constants to given forces (10 atoms, 1,089 three-phonon q-points): 4.2 min on 16 vCPUs (AMD EPYC).", "Together these used 3.3 vCPU-hours."]}}